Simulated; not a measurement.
{"series": "A molecule breaks one of a surface atom's bonds (the etchant: NH₃; the proton's relay: none; the surface: amorphous SiO₂ with 4.1 OH per nm²; the site: 1; the atom's end groups at first: F; the kind of bond: one to the solid; the earlier steps' gas: HF)", "what_changes": "the number of earlier steps on that atom", "about": "These values are gathered from the members' own records, and the series may have further members that aren't given here. A pair of members is compared in the methods that have both. The methods disagree on it if two put it in opposite orders, each by more than any stated margin, and it's otherwise too close to tell if one is within that margin. Signs are counted likewise. A percentage is null where the mean size is within the margin. Agreement between methods doesn't show that they're right.", "quantities": [{"quantity": "the barrier from the lowest earlier minimum on the surface to the saddle, in eV", "methods_and_checks": ["Plane-wave PAW DFT on slabs in VASP 6.6.1, with no zero-point terms. A learned potential proposed the structures, r²SCAN+rVV10 converged them, and any other method is a single point on those. Where 17 saddles from the same search were set against experiments, mostly for small molecules on silicon and metals, r²SCAN+rVV10's energy from the gas was off by 0.38 eV on average (70% of their mean size), and too low in 16. Against seven measured activation energies of eliminations from silanes, halodisilanes and germanes in the gas, r²SCAN+rVV10 with zero-point terms was off by 0.18 eV on average (8%), and missed our mark on the changes between like reactions (0.28 eV off, or about 100% of their mean size). On those molecules ωB97M-V (7%) and CCSD(T) (5%) met our marks. The highest step of one atom's removal didn't predict the measured activation energies of eight whole etches of Si and SiO₂, and missed our mark. Three of those, all by halogens or their atoms, had a stage for which no path to a stable product was found, and the other five were off by 0.8 eV on average (about 80%). These checks, and any counts of repeated searches, are from calculations in our DFT code, another code. The quickest 26 of 28 steps that were searched afresh in both codes had the same sort of outcome, though in one a search found only a part of the path. Their r²SCAN+rVV10 barriers and other energies differed by a mean 0.018 eV (under 2%), and by at most 0.05 eV but for two reaction energies (0.13 and 0.28 eV), whose searches probably found different products. The other 2 weren't compared. RPBE has no dispersion term, so can put a state that dispersion binds, as it does a large adsorbed molecule, far too high. The methods' agreement is therefore also counted without it. A value “on a cluster” is a hybrid's on the slab, corrected to the named method on a cluster that is cut from it, and so isn't independent of that hybrid's."], "members": [{"member": "0, (*O)₃SiF, bond to *O (a back bond)", "note": "Its own record lists a doubt. It counts from a form of the surface 0.20 eV below the prepared one.", "r²SCAN+rVV10": 1.09, "CCSD(T) on a cluster": 1.18, "HSE06-D3(BJ)": 1.08, "rev-vdW-DF2": 1.04, "RPBE": 1.05, "ωB97M-V on a cluster": 1.07}, {"member": "1, (*O)₂SiF₂, bond to *O (a back bond)", "note": "Only a part of the step has a saddle."}, {"member": "2, (*O)SiF₃, bond to *O (a back bond)", "note": "Its own record lists a doubt.", "r²SCAN+rVV10": 1.72, "CCSD(T) on a cluster": 1.78, "HSE06-D3(BJ)": 1.7, "rev-vdW-DF2": 1.57, "RPBE": 1.54, "ωB97M-V on a cluster": 1.77}], "agreement": {"margin": 0.03, "all methods but CCSD(T) on a cluster and RPBE and ωB97M-V on a cluster": {"on_each_member's_sign": {"agree": 2, "disagree": 0}, "on_each_pair's_order": {"agree": 1, "disagree": 0}}, "all methods": {"on_each_member's_sign": {"agree": 2, "disagree": 0}, "on_each_pair's_order": {"agree": 1, "disagree": 0}}, "HSE06-D3(BJ) against r²SCAN+rVV10": {"on_each_member's_sign": {"agree": 2, "disagree": 0}, "on_each_pair's_order": {"agree": 1, "disagree": 0}, "mean_difference": -0.015, "mean_absolute_difference_as_percent_of_the_mean_size": 1.1, "mean_absolute_difference_in_changes_between_members_as_percent_of_their_mean_size": 1.6}, "rev-vdW-DF2 against r²SCAN+rVV10": {"on_each_member's_sign": {"agree": 2, "disagree": 0}, "on_each_pair's_order": {"agree": 1, "disagree": 0}, "mean_difference": -0.1, "mean_absolute_difference_as_percent_of_the_mean_size": 7.1, "mean_absolute_difference_in_changes_between_members_as_percent_of_their_mean_size": 15.9}, "CCSD(T) on a cluster against r²SCAN+rVV10": {"on_each_member's_sign": {"agree": 2, "disagree": 0}, "on_each_pair's_order": {"agree": 1, "disagree": 0}, "mean_difference": 0.075, "mean_absolute_difference_as_percent_of_the_mean_size": 5.3, "mean_absolute_difference_in_changes_between_members_as_percent_of_their_mean_size": 4.8}, "RPBE against r²SCAN+rVV10": {"on_each_member's_sign": {"agree": 2, "disagree": 0}, "on_each_pair's_order": {"agree": 1, "disagree": 0}, "mean_difference": -0.11, "mean_absolute_difference_as_percent_of_the_mean_size": 7.8, "mean_absolute_difference_in_changes_between_members_as_percent_of_their_mean_size": 22.2}, "ωB97M-V on a cluster against r²SCAN+rVV10": {"on_each_member's_sign": {"agree": 2, "disagree": 0}, "on_each_pair's_order": {"agree": 1, "disagree": 0}, "mean_difference": 0.015, "mean_absolute_difference_as_percent_of_the_mean_size": 2.5, "mean_absolute_difference_in_changes_between_members_as_percent_of_their_mean_size": 11.1}}}, {"quantity": "the largest rise on the whole way from the reactants to the products, any desorption included, in eV", "methods_and_checks": ["Plane-wave PAW DFT on slabs in VASP 6.6.1, with no zero-point terms. A learned potential proposed the structures, r²SCAN+rVV10 converged them, and any other method is a single point on those. Where 17 saddles from the same search were set against experiments, mostly for small molecules on silicon and metals, r²SCAN+rVV10's energy from the gas was off by 0.38 eV on average (70% of their mean size), and too low in 16. Against seven measured activation energies of eliminations from silanes, halodisilanes and germanes in the gas, r²SCAN+rVV10 with zero-point terms was off by 0.18 eV on average (8%), and missed our mark on the changes between like reactions (0.28 eV off, or about 100% of their mean size). On those molecules ωB97M-V (7%) and CCSD(T) (5%) met our marks. The highest step of one atom's removal didn't predict the measured activation energies of eight whole etches of Si and SiO₂, and missed our mark. Three of those, all by halogens or their atoms, had a stage for which no path to a stable product was found, and the other five were off by 0.8 eV on average (about 80%). These checks, and any counts of repeated searches, are from calculations in our DFT code, another code. The quickest 26 of 28 steps that were searched afresh in both codes had the same sort of outcome, though in one a search found only a part of the path. Their r²SCAN+rVV10 barriers and other energies differed by a mean 0.018 eV (under 2%), and by at most 0.05 eV but for two reaction energies (0.13 and 0.28 eV), whose searches probably found different products. The other 2 weren't compared. RPBE has no dispersion term, so can put a state that dispersion binds, as it does a large adsorbed molecule, far too high. The methods' agreement is therefore also counted without it. A value “on a cluster” is a hybrid's on the slab, corrected to the named method on a cluster that is cut from it, and so isn't independent of that hybrid's."], "members": [{"member": "0, (*O)₃SiF, bond to *O (a back bond)", "note": "Its own record lists a doubt. It counts from a form of the surface 0.20 eV below the prepared one.", "r²SCAN+rVV10": 1.09, "CCSD(T) on a cluster": 1.18, "HSE06-D3(BJ)": 1.08, "rev-vdW-DF2": 1.04, "RPBE": 1.05, "ωB97M-V on a cluster": 1.07}, {"member": "1, (*O)₂SiF₂, bond to *O (a back bond)", "note": "Only a part of the step has a saddle."}, {"member": "2, (*O)SiF₃, bond to *O (a back bond)", "note": "Its own record lists a doubt.", "r²SCAN+rVV10": 1.72, "CCSD(T) on a cluster": 1.78, "HSE06-D3(BJ)": 1.7, "rev-vdW-DF2": 1.57, "RPBE": 1.54, "ωB97M-V on a cluster": 1.77}], "agreement": {"margin": 0.03, "all methods but CCSD(T) on a cluster and RPBE and ωB97M-V on a cluster": {"on_each_member's_sign": {"agree": 2, "disagree": 0}, "on_each_pair's_order": {"agree": 1, "disagree": 0}}, "all methods": {"on_each_member's_sign": {"agree": 2, "disagree": 0}, "on_each_pair's_order": {"agree": 1, "disagree": 0}}, "HSE06-D3(BJ) against r²SCAN+rVV10": {"on_each_member's_sign": {"agree": 2, "disagree": 0}, "on_each_pair's_order": {"agree": 1, "disagree": 0}, "mean_difference": -0.015, "mean_absolute_difference_as_percent_of_the_mean_size": 1.1, "mean_absolute_difference_in_changes_between_members_as_percent_of_their_mean_size": 1.6}, "rev-vdW-DF2 against r²SCAN+rVV10": {"on_each_member's_sign": {"agree": 2, "disagree": 0}, "on_each_pair's_order": {"agree": 1, "disagree": 0}, "mean_difference": -0.1, "mean_absolute_difference_as_percent_of_the_mean_size": 7.1, "mean_absolute_difference_in_changes_between_members_as_percent_of_their_mean_size": 15.9}, "CCSD(T) on a cluster against r²SCAN+rVV10": {"on_each_member's_sign": {"agree": 2, "disagree": 0}, "on_each_pair's_order": {"agree": 1, "disagree": 0}, "mean_difference": 0.075, "mean_absolute_difference_as_percent_of_the_mean_size": 5.3, "mean_absolute_difference_in_changes_between_members_as_percent_of_their_mean_size": 4.8}, "RPBE against r²SCAN+rVV10": {"on_each_member's_sign": {"agree": 2, "disagree": 0}, "on_each_pair's_order": {"agree": 1, "disagree": 0}, "mean_difference": -0.11, "mean_absolute_difference_as_percent_of_the_mean_size": 7.8, "mean_absolute_difference_in_changes_between_members_as_percent_of_their_mean_size": 22.2}, "ωB97M-V on a cluster against r²SCAN+rVV10": {"on_each_member's_sign": {"agree": 2, "disagree": 0}, "on_each_pair's_order": {"agree": 1, "disagree": 0}, "mean_difference": 0.015, "mean_absolute_difference_as_percent_of_the_mean_size": 2.5, "mean_absolute_difference_in_changes_between_members_as_percent_of_their_mean_size": 11.1}}}, {"quantity": "the saddle's energy from the gas, in eV", "methods_and_checks": ["Plane-wave PAW DFT on slabs in VASP 6.6.1, with no zero-point terms. A learned potential proposed the structures, r²SCAN+rVV10 converged them, and any other method is a single point on those. Where 17 saddles from the same search were set against experiments, mostly for small molecules on silicon and metals, r²SCAN+rVV10's energy from the gas was off by 0.38 eV on average (70% of their mean size), and too low in 16. Against seven measured activation energies of eliminations from silanes, halodisilanes and germanes in the gas, r²SCAN+rVV10 with zero-point terms was off by 0.18 eV on average (8%), and missed our mark on the changes between like reactions (0.28 eV off, or about 100% of their mean size). On those molecules ωB97M-V (7%) and CCSD(T) (5%) met our marks. The highest step of one atom's removal didn't predict the measured activation energies of eight whole etches of Si and SiO₂, and missed our mark. Three of those, all by halogens or their atoms, had a stage for which no path to a stable product was found, and the other five were off by 0.8 eV on average (about 80%). These checks, and any counts of repeated searches, are from calculations in our DFT code, another code. The quickest 26 of 28 steps that were searched afresh in both codes had the same sort of outcome, though in one a search found only a part of the path. Their r²SCAN+rVV10 barriers and other energies differed by a mean 0.018 eV (under 2%), and by at most 0.05 eV but for two reaction energies (0.13 and 0.28 eV), whose searches probably found different products. The other 2 weren't compared. RPBE has no dispersion term, so can put a state that dispersion binds, as it does a large adsorbed molecule, far too high. The methods' agreement is therefore also counted without it. A value “on a cluster” is a hybrid's on the slab, corrected to the named method on a cluster that is cut from it, and so isn't independent of that hybrid's."], "members": [{"member": "0, (*O)₃SiF, bond to *O (a back bond)", "note": "Its own record lists a doubt. It counts from a form of the surface 0.20 eV below the prepared one.", "r²SCAN+rVV10": 0.39, "CCSD(T) on a cluster": 0.52, "HSE06-D3(BJ)": 0.41, "rev-vdW-DF2": 0.34, "RPBE": 0.74, "ωB97M-V on a cluster": 0.41}, {"member": "1, (*O)₂SiF₂, bond to *O (a back bond)", "note": "Only a part of the step has a saddle."}, {"member": "2, (*O)SiF₃, bond to *O (a back bond)", "note": "Its own record lists a doubt.", "r²SCAN+rVV10": 0.76, "CCSD(T) on a cluster": 0.95, "HSE06-D3(BJ)": 0.78, "rev-vdW-DF2": 0.65, "RPBE": 1.12, "ωB97M-V on a cluster": 0.84}], "agreement": {"margin": 0.03, "all methods but CCSD(T) on a cluster and RPBE and ωB97M-V on a cluster": {"on_each_member's_sign": {"agree": 2, "disagree": 0}, "on_each_pair's_order": {"agree": 1, "disagree": 0}}, "all methods": {"on_each_member's_sign": {"agree": 2, "disagree": 0}, "on_each_pair's_order": {"agree": 1, "disagree": 0}}, "HSE06-D3(BJ) against r²SCAN+rVV10": {"on_each_member's_sign": {"agree": 2, "disagree": 0}, "on_each_pair's_order": {"agree": 1, "disagree": 0}, "mean_difference": 0.02, "mean_absolute_difference_as_percent_of_the_mean_size": 3.5, "mean_absolute_difference_in_changes_between_members_as_percent_of_their_mean_size": 0.0}, "rev-vdW-DF2 against r²SCAN+rVV10": {"on_each_member's_sign": {"agree": 2, "disagree": 0}, "on_each_pair's_order": {"agree": 1, "disagree": 0}, "mean_difference": -0.08, "mean_absolute_difference_as_percent_of_the_mean_size": 13.9, "mean_absolute_difference_in_changes_between_members_as_percent_of_their_mean_size": 16.2}, "CCSD(T) on a cluster against r²SCAN+rVV10": {"on_each_member's_sign": {"agree": 2, "disagree": 0}, "on_each_pair's_order": {"agree": 1, "disagree": 0}, "mean_difference": 0.16, "mean_absolute_difference_as_percent_of_the_mean_size": 27.8, "mean_absolute_difference_in_changes_between_members_as_percent_of_their_mean_size": 16.2}, "RPBE against r²SCAN+rVV10": {"on_each_member's_sign": {"agree": 2, "disagree": 0}, "on_each_pair's_order": {"agree": 1, "disagree": 0}, "mean_difference": 0.355, "mean_absolute_difference_as_percent_of_the_mean_size": 61.7, "mean_absolute_difference_in_changes_between_members_as_percent_of_their_mean_size": 2.7}, "ωB97M-V on a cluster against r²SCAN+rVV10": {"on_each_member's_sign": {"agree": 2, "disagree": 0}, "on_each_pair's_order": {"agree": 1, "disagree": 0}, "mean_difference": 0.05, "mean_absolute_difference_as_percent_of_the_mean_size": 8.7, "mean_absolute_difference_in_changes_between_members_as_percent_of_their_mean_size": 16.2}}}, {"quantity": "the adsorption energy, in eV", "methods_and_checks": ["Plane-wave PAW DFT on slabs in VASP 6.6.1, with no zero-point terms. A learned potential proposed the structures, r²SCAN+rVV10 converged them, and any other method is a single point on those. Where 17 saddles from the same search were set against experiments, mostly for small molecules on silicon and metals, r²SCAN+rVV10's energy from the gas was off by 0.38 eV on average (70% of their mean size), and too low in 16. Against seven measured activation energies of eliminations from silanes, halodisilanes and germanes in the gas, r²SCAN+rVV10 with zero-point terms was off by 0.18 eV on average (8%), and missed our mark on the changes between like reactions (0.28 eV off, or about 100% of their mean size). On those molecules ωB97M-V (7%) and CCSD(T) (5%) met our marks. The highest step of one atom's removal didn't predict the measured activation energies of eight whole etches of Si and SiO₂, and missed our mark. Three of those, all by halogens or their atoms, had a stage for which no path to a stable product was found, and the other five were off by 0.8 eV on average (about 80%). These checks, and any counts of repeated searches, are from calculations in our DFT code, another code. The quickest 26 of 28 steps that were searched afresh in both codes had the same sort of outcome, though in one a search found only a part of the path. Their r²SCAN+rVV10 barriers and other energies differed by a mean 0.018 eV (under 2%), and by at most 0.05 eV but for two reaction energies (0.13 and 0.28 eV), whose searches probably found different products. The other 2 weren't compared. RPBE has no dispersion term, so can put a state that dispersion binds, as it does a large adsorbed molecule, far too high. The methods' agreement is therefore also counted without it. A value “on a cluster” is a hybrid's on the slab, corrected to the named method on a cluster that is cut from it, and so isn't independent of that hybrid's."], "members": [{"member": "0, (*O)₃SiF, bond to *O (a back bond)", "note": "Its own record lists a doubt. It counts from a form of the surface 0.20 eV below the prepared one.", "r²SCAN+rVV10": -0.7, "CCSD(T) on a cluster": -0.65, "HSE06-D3(BJ)": -0.67, "rev-vdW-DF2": -0.7, "RPBE": -0.31, "ωB97M-V on a cluster": -0.66}, {"member": "1, (*O)₂SiF₂, bond to *O (a back bond)", "note": "Its own record lists a doubt.", "r²SCAN+rVV10": -0.82, "CCSD(T) on a cluster": -0.78, "HSE06-D3(BJ)": -0.8, "rev-vdW-DF2": -0.79, "RPBE": -0.34, "ωB97M-V on a cluster": -0.79}, {"member": "2, (*O)SiF₃, bond to *O (a back bond)", "note": "Its own record lists a doubt.", "r²SCAN+rVV10": -0.96, "CCSD(T) on a cluster": -0.84, "HSE06-D3(BJ)": -0.92, "rev-vdW-DF2": -0.91, "RPBE": -0.43, "ωB97M-V on a cluster": -0.92}], "agreement": {"margin": 0.03, "all methods but CCSD(T) on a cluster and RPBE and ωB97M-V on a cluster": {"on_each_member's_sign": {"agree": 3, "disagree": 0}, "on_each_pair's_order": {"agree": 3, "disagree": 0}}, "all methods": {"on_each_member's_sign": {"agree": 3, "disagree": 0}, "on_each_pair's_order": {"agree": 2, "disagree": 0, "too_close_to_tell": 1}}, "HSE06-D3(BJ) against r²SCAN+rVV10": {"on_each_member's_sign": {"agree": 3, "disagree": 0}, "on_each_pair's_order": {"agree": 3, "disagree": 0}, "mean_difference": 0.03, "mean_absolute_difference_as_percent_of_the_mean_size": 3.6, "mean_absolute_difference_in_changes_between_members_as_percent_of_their_mean_size": 7.7}, "rev-vdW-DF2 against r²SCAN+rVV10": {"on_each_member's_sign": {"agree": 3, "disagree": 0}, "on_each_pair's_order": {"agree": 3, "disagree": 0}, "mean_difference": 0.0267, "mean_absolute_difference_as_percent_of_the_mean_size": 3.2, "mean_absolute_difference_in_changes_between_members_as_percent_of_their_mean_size": 19.2}, "CCSD(T) on a cluster against r²SCAN+rVV10": {"on_each_member's_sign": {"agree": 3, "disagree": 0}, "on_each_pair's_order": {"agree": 3, "disagree": 0}, "mean_difference": 0.07, "mean_absolute_difference_as_percent_of_the_mean_size": 8.5, "mean_absolute_difference_in_changes_between_members_as_percent_of_their_mean_size": 30.8}, "RPBE against r²SCAN+rVV10": {"on_each_member's_sign": {"agree": 3, "disagree": 0}, "on_each_pair's_order": {"agree": 2, "disagree": 0, "too_close_to_tell": 1}, "mean_difference": 0.467, "mean_absolute_difference_as_percent_of_the_mean_size": 56.5, "mean_absolute_difference_in_changes_between_members_as_percent_of_their_mean_size": 53.8}, "ωB97M-V on a cluster against r²SCAN+rVV10": {"on_each_member's_sign": {"agree": 3, "disagree": 0}, "on_each_pair's_order": {"agree": 3, "disagree": 0}, "mean_difference": 0.0367, "mean_absolute_difference_as_percent_of_the_mean_size": 4.4, "mean_absolute_difference_in_changes_between_members_as_percent_of_their_mean_size": 3.8}}}, {"quantity": "the reaction energy, in eV", "methods_and_checks": ["Plane-wave PAW DFT on slabs in VASP 6.6.1, with no zero-point terms. A learned potential proposed the structures, r²SCAN+rVV10 converged them, and any other method is a single point on those. Where 17 saddles from the same search were set against experiments, mostly for small molecules on silicon and metals, r²SCAN+rVV10's energy from the gas was off by 0.38 eV on average (70% of their mean size), and too low in 16. Against seven measured activation energies of eliminations from silanes, halodisilanes and germanes in the gas, r²SCAN+rVV10 with zero-point terms was off by 0.18 eV on average (8%), and missed our mark on the changes between like reactions (0.28 eV off, or about 100% of their mean size). On those molecules ωB97M-V (7%) and CCSD(T) (5%) met our marks. The highest step of one atom's removal didn't predict the measured activation energies of eight whole etches of Si and SiO₂, and missed our mark. Three of those, all by halogens or their atoms, had a stage for which no path to a stable product was found, and the other five were off by 0.8 eV on average (about 80%). These checks, and any counts of repeated searches, are from calculations in our DFT code, another code. The quickest 26 of 28 steps that were searched afresh in both codes had the same sort of outcome, though in one a search found only a part of the path. Their r²SCAN+rVV10 barriers and other energies differed by a mean 0.018 eV (under 2%), and by at most 0.05 eV but for two reaction energies (0.13 and 0.28 eV), whose searches probably found different products. The other 2 weren't compared. RPBE has no dispersion term, so can put a state that dispersion binds, as it does a large adsorbed molecule, far too high. The methods' agreement is therefore also counted without it. A value “on a cluster” is a hybrid's on the slab, corrected to the named method on a cluster that is cut from it, and so isn't independent of that hybrid's."], "members": [{"member": "0, (*O)₃SiF, bond to *O (a back bond)", "note": "Its own record lists a doubt. It counts from a form of the surface 0.20 eV below the prepared one. It's to the lowest product found. The path's own is -0.68 eV in r²SCAN+rVV10.", "r²SCAN+rVV10": -0.74, "HSE06-D3(BJ)": -0.81, "rev-vdW-DF2": -0.76, "RPBE": -0.56}, {"member": "1, (*O)₂SiF₂, bond to *O (a back bond)", "note": "Its own record lists a doubt.", "r²SCAN+rVV10": -0.03, "CCSD(T) on a cluster": 0.11, "HSE06-D3(BJ)": -0.04, "rev-vdW-DF2": -0.05, "RPBE": 0.31, "ωB97M-V on a cluster": 0.06}, {"member": "2, (*O)SiF₃, bond to *O (a back bond)", "note": "Its own record lists a doubt.", "r²SCAN+rVV10": 0.56, "CCSD(T) on a cluster": 0.6, "HSE06-D3(BJ)": 0.52, "rev-vdW-DF2": 0.45, "RPBE": 0.25, "ωB97M-V on a cluster": 0.54}], "agreement": {"margin": 0.03, "all methods but RPBE and CCSD(T) on a cluster and ωB97M-V on a cluster": {"on_each_member's_sign": {"agree": 2, "disagree": 0, "too_close_to_tell": 1}, "on_each_pair's_order": {"agree": 3, "disagree": 0}}, "all methods": {"on_each_member's_sign": {"agree": 2, "disagree": 1}, "on_each_pair's_order": {"agree": 2, "disagree": 1}}, "HSE06-D3(BJ) against r²SCAN+rVV10": {"on_each_member's_sign": {"agree": 2, "disagree": 0, "too_close_to_tell": 1}, "on_each_pair's_order": {"agree": 3, "disagree": 0}, "mean_difference": -0.04, "mean_absolute_difference_as_percent_of_the_mean_size": 9.0, "mean_absolute_difference_in_changes_between_members_as_percent_of_their_mean_size": 4.6}, "rev-vdW-DF2 against r²SCAN+rVV10": {"on_each_member's_sign": {"agree": 2, "disagree": 0, "too_close_to_tell": 1}, "on_each_pair's_order": {"agree": 3, "disagree": 0}, "mean_difference": -0.05, "mean_absolute_difference_as_percent_of_the_mean_size": 11.3, "mean_absolute_difference_in_changes_between_members_as_percent_of_their_mean_size": 6.9}, "RPBE against r²SCAN+rVV10": {"on_each_member's_sign": {"agree": 2, "disagree": 0, "too_close_to_tell": 1}, "on_each_pair's_order": {"agree": 2, "disagree": 1}, "mean_difference": 0.07, "mean_absolute_difference_as_percent_of_the_mean_size": 62.4, "mean_absolute_difference_in_changes_between_members_as_percent_of_their_mean_size": 50.0}, "CCSD(T) on a cluster against r²SCAN+rVV10": {"on_each_member's_sign": {"agree": 1, "disagree": 0, "too_close_to_tell": 1}, "on_each_pair's_order": {"agree": 1, "disagree": 0}, "mean_difference": 0.09, "mean_absolute_difference_as_percent_of_the_mean_size": 30.5, "mean_absolute_difference_in_changes_between_members_as_percent_of_their_mean_size": 16.9}, "ωB97M-V on a cluster against r²SCAN+rVV10": {"on_each_member's_sign": {"agree": 1, "disagree": 0, "too_close_to_tell": 1}, "on_each_pair's_order": {"agree": 1, "disagree": 0}, "mean_difference": 0.035, "mean_absolute_difference_as_percent_of_the_mean_size": 18.6, "mean_absolute_difference_in_changes_between_members_as_percent_of_their_mean_size": 18.6}}}]}